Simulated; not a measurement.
{"formula": "Li3VO4·6H2O", "space_group": "R3", "property": "Seebeck coefficient against doping and temperature", "of": {"carriers": "holes"}, "method": {"name": "Boltzmann equation at a constant relaxation time, on r²SCAN's bands with spin–orbit coupling", "program": "The DFT code and BoltzTraP2 26.3.1", "known_error": "In our only tests with gaps over 1 eV in r²SCAN, on three oxides and TiCoSb, whose gaps reach 2.2 eV, it fell short of all 14 measured coefficients, typically by a third."}, "notes": ["BoltzTraP2 interpolated the bands from 32 k-points that symmetry leaves distinct, and misses further points near the edges by about 2 meV.", "Each mass is that of one parabolic band with as many holes and the same conductivity or Seebeck coefficient.", "The values without an axis are for grains of all orientations side by side.", "While one sign of carrier conducts, the coefficient depends on how the relaxation time changes with energy, and not on its length. The second set of values has scattering in proportion to the density of states, which in doped crystals missed measurements by more, nearly always falling short, and sometimes had the wrong sign.", "Doping only moves the Fermi level in the static crystal's bands, which is crude at 10²¹ per cm³. Phonon drag and polarons are left out, and whether the crystal can be so doped or so heated isn't calculated.", "The remaining notes are on the crystal's structure and ground state.", "In a chromate or an alkali metal's vanadate, the gap in r²SCAN can be too wide, as four were by 15 to 23% in our tests."], "caution": "Some of these results are doubtful; see the notes after them.", "structure": {"cell": {"a": 9.581, "c": 8.663}, "sites": [["Li", "9b", 0.0385, 0.8146, 0], ["V", "3a", 0, 0, 0.564], ["O", "3a", 0, 0, 0.3662], ["O", "9b", 0.0102, 0.7609, 0.2242], ["O", "9b", 0.1646, 0.4624, 0.6022], ["O", "9b", 0.1822, 0.0344, 0.6323], ["H", "9b", 0.0017, 0.8491, 0.2767], ["H", "9b", 0.0854, 0.3462, 0.618], ["H", "9b", 0.1191, 0.781, 0.2553], ["H", "9b", 0.1726, 0.4724, 0.4873]], "relaxed_in": "r²SCAN", "starting_structure": "a calculated one from the Materials Project"}, "values": {"net_doping_per_cm3": [1e+18, 1e+19, 1e+20, 1e+21], "seebeck_coefficient_microvolt_per_K": {"300 K": [841, 642, 444, 245], "600 K": [874, 676, 478, 277], "900 K": [881, 683, 484, 284]}, "seebeck_coefficient_with_scattering_by_density_of_states_microvolt_per_K": {"300 K": [842, 644, 445, 250], "600 K": [885, 686, 488, 289], "900 K": [891, 693, 494, 294]}, "seebeck_coefficient_by_axis_microvolt_per_K": {"a": {"300 K": [832, 634, 436, 236], "600 K": [864, 665, 466, 266], "900 K": [872, 674, 475, 274]}, "c": {"300 K": [858, 659, 461, 263], "600 K": [892, 693, 495, 295], "900 K": [894, 696, 497, 297]}}, "conductivity_over_relaxation_time_1e18_per_ohm_m_s": {"300 K": [0.00085, 0.0085, 0.085, 0.8], "600 K": [0.00054, 0.0054, 0.054, 0.52], "900 K": [0.0004, 0.004, 0.04, 0.39]}, "conductivity_over_relaxation_time_by_axis_1e18_per_ohm_m_s": {"a": {"300 K": [0.00085, 0.0085, 0.084, 0.79], "600 K": [0.0005, 0.005, 0.049, 0.47], "900 K": [0.00035, 0.0035, 0.035, 0.34]}, "c": {"300 K": [0.00085, 0.0085, 0.085, 0.82], "600 K": [0.00063, 0.0063, 0.062, 0.61], "900 K": [0.0005, 0.005, 0.05, 0.49]}}, "fermi_level_below_the_valence_band_top_eV": {"300 K": [-0.22, -0.16, -0.1, -0.03], "600 K": [-0.47, -0.35, -0.23, -0.1], "900 K": [-0.72, -0.54, -0.36, -0.18]}, "conductivity_mass_in_electron_masses": {"300 K": [33, 33, 33, 35], "600 K": [52, 52, 52, 54], "900 K": [70, 70, 71, 73]}, "seebeck_mass_in_electron_masses": {"300 K": [15, 15, 15, 14], "600 K": [9.6, 9.6, 9.5, 9.2], "900 K": [6.7, 6.7, 6.7, 6.4]}, "highest_power_factor_over_relaxation_time_1e10_W_per_m_K2_s": {"300 K": 4.8, "600 K": 4.0, "900 K": 3.1}, "doping_at_that_power_factor_per_cm3": {"300 K": 1e+21, "600 K": 1e+21, "900 K": 1e+21}, "seebeck_coefficient_at_that_power_factor_microvolt_per_K": {"300 K": 245, "600 K": 277, "900 K": 284}, "gap_of_these_bands_eV": 4.51}, "ground_state": {"method": "r²SCAN", "program": "dft", "energy_above_hull_meV_per_atom": 5, "magnetic_order": "none"}, "notes_on_the_results": {"notes": ["The holes are so heavy that they may hop rather than move in bands, which the calculation assumes.", "The bands have a gap of 4.51 eV, against a gap of 4.52 eV without spin–orbit coupling.", "Within 0.3 eV of their top, the valence bands have maxima at the zone-boundary point k = (0.5, 0, 0.5) (one valley, in one spin–orbit branch), at the zone-boundary point k = (0.5, 0, 0.5) (3 valleys, in one spin–orbit branch) and at the zone-boundary point k = (0, 1, 0.5) (one valley, shared by 2 bands, 0.04 eV lower). Here k is in the reciprocal axes of the conventional cell. Valleys with a barrier of under 15 meV between them count as one. Where the coupling parts the spins, a valley that is named for a point may lie beside it.", "The highest power factor is sought among the dopings of 10¹⁷ to 10²¹ per cm³ that give the coefficient the carriers' own sign, and leave the Fermi level within 0.5 eV of the gap. At 300, 600 and 900 K it is still rising at one of those limits."]}, "run_times": {"this_property": ["r²SCAN+SOC single point with band energies, 2 runs (26 atoms, 54 k-points): 28 s (bands at 32 k-points) and 32 s (bands at 40 k-points) on 16 vCPUs (Intel Xeon).", "BoltzTraP2, band interpolation and Boltzmann transport (26 atoms, 16 bands, 32 irreducible k-points): 5 s on 4 vCPUs (AMD EPYC).", "BoltzTraP2, band interpolation and search for valleys (26 atoms, 16 bands, 32 irreducible k-points): 3 s on 4 vCPUs (AMD EPYC).", "Together these used 17 vCPU-minutes."]}}